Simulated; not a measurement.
{"formula": "Sr3Mg2Al4", "space_group": "C2/m", "property": "plasma frequency and Fermi velocity", "method": {"name": "r²SCAN", "program": "The DFT code and BoltzTraP2 26.3.1", "known_error": "In our tests on 28 metals, its plasma frequencies missed the measured ones by 13% in the median and were mostly too high, most of all in the magnets Fe and FeSn, at 1.7 and 2.6 times the measured."}, "notes": ["BoltzTraP2 interpolated the bands from 614 irreducible k-points. The sums over the Fermi surface are at 300 K, without spin–orbit coupling. The plasma frequency is Drude's, unscreened. All electrons are taken to have one mean free path λ, which isn't calculated. Correlations that make electrons heavier are left out."], "structure": {"cell": {"a": 12.012, "b": 4.79, "c": 9.459, "beta": 107.53}, "sites": [["Sr", "2a", 0, 0, 0], ["Sr", "4i", 0.3666, 0, 0.3097], ["Mg", "4i", 0.3287, 0, 0.6609], ["Al", "4i", 0.0807, 0, 0.4243], ["Al", "4i", 0.2679, 0, 0.9387]], "relaxed_in": "r²SCAN", "starting_structure": "a calculated one from the Alexandria database"}, "values": {"plasma_frequency_eV": 2.91, "rms_fermi_velocity_1e5_m_per_s": 4.52, "resistivity_times_mean_free_path_1e-16_ohm_m2": 28.1, "lowest_plasma_frequency_eV": 2.17, "highest_plasma_frequency_eV": 3.27, "resistivity_times_mean_free_path_along_best_axis_1e-16_ohm_m2": 22.2, "resistivity_times_mean_free_path_along_worst_axis_1e-16_ohm_m2": 46.5}, "ground_state": {"method": "r²SCAN", "program": "dft", "energy_above_hull_meV_per_atom": 72, "magnetic_order": "none"}, "notes_on_the_results": {"notes": ["The plasma frequency is 3.27 eV along b, 3.18 at 10° from a and 2.17 at 10° from the normal to the ab plane, with a root mean square of 2.91. On their own k-mesh, these sums have 0.46 states per eV and atom at the Fermi level.", "The resistivity times λ is 22.2 × 10⁻¹⁶ Ω m² along b, 24.8 at 2° from a and 46.5 at 2° from the normal to the ab plane, with a harmonic mean of 28.1."]}, "run_times": {"this_property": ["r²SCAN single point with band energies, 5 runs (9 atoms, 192 k-points): from 9 s to 19 s (both of those: bands at 320 k-points) on 16 vCPUs, summing to 66 s.", "BoltzTraP2, band interpolation and Boltzmann transport, 3 runs (9 atoms, 5 bands): from 3 s (224 irreducible k-points) to 4 s (614 irreducible k-points) on 4 vCPUs (AMD EPYC), summing to 11 s.", "Together these used 18 vCPU-minutes."]}}